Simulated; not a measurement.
{"formula": "YbB6", "space_group": "Pm-3m", "property": "relaxed structure and ground state", "method": {"name": "optB86b-vdW", "program": "VASP 6.6.1", "in_general": "The crystal is relaxed with density functional theory in VASP, a plane-wave PAW code, using optB86b-vdW, a nonlocal van der Waals functional, with spin. DFT starts from a learned potential's guess (PET-MAD or PET-OMat) where that lies near the starting structure, and from the starting structure too where the guess goes far. A few collinear magnetic orders are tried wherever a moment survives, and the relaxation keeps the starting symmetry unless such an order lowers it. All this is at 0 K, for perfectly ordered crystals, without zero-point energy, spin–orbit coupling or a Hubbard U. VASP gives the energies, forces and stresses, and our own optimiser moves the atoms and the cell, with the stress corrected for the finite cutoff."}, "notes": ["Yb's 4f electrons are in the valence. Functionals often place such levels poorly, and we haven't tested optB86b-vdW on them."], "structure": {"cell": {"a": 4.113}, "sites": [["Yb", "1a", 0, 0, 0], ["B", "6f", 0.1998, 0.5, 0.5]], "relaxed_in": "optB86b-vdW", "starting_structure": "a calculated one from the Materials Project", "before_relaxation": {"space_group": "Pm-3m", "cell": {"a": 4.128}, "sites": [["Yb", "1a", 0, 0, 0], ["B", "6f", 0.2014, 0.5, 0.5]]}}, "values": {"volume_Å3_per_atom": 9.94, "density_g_per_cm3": 5.68, "formation_energy_eV_per_atom": -0.415, "band_gap_eV": 0.0, "magnetic_order": "none"}, "notes_on_the_results": {"notes": ["Relaxed YbB₆: space group Pm-3m, 7 atoms in the primitive cell, 9.94 Å³ per atom, 5.68 g/cm³", "Neighbours: Yb has 24 B at 3.02 Å. B has 5 B (1 at 1.64 and 4 at 1.75 Å) and 4 Yb at 3.02 Å.", "Formation energy: −0.415 eV per atom, from fcc Yb (space group Fm-3m) and α-rhombohedral B (space group R-3m).", "Magnetism: no moments survive from a start with parallel spins.", "Band gap (optB86b-vdW): none, as the valence and conduction bands overlap, by at least 0.04 eV. The density of states at the Fermi level, averaged over about 0.1 eV, is 0.25 per eV per atom."]}, "run_times": {"this_calculation": ["VASP, optB86b-vdW single point, 3 runs (7 atoms): from 34 s (686 k-points) to 62 s (54 k-points, spin-polarised, light settings) on 16 vCPUs, summing to 2.4 min.", "The learned potential PET-OMat, finite-difference Hessian to precondition DFT's relaxation (7 atoms): 13 s on 4 vCPUs (Intel Xeon).", "VASP, optB86b-vdW relaxation (7 atoms, 256 k-points, 3 steps): 51 s on 16 vCPUs (Intel Xeon).", "VASP, optB86b-vdW single point with band energies (7 atoms, 686 k-points, bands at 324 k-points): 74 s on 16 vCPUs (Intel Xeon).", "Together these used 72 vCPU-minutes."]}}